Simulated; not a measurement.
{"formula": "Ca2Pd4ZnSi3", "space_group": "P-4m2", "property": "relaxed structure and formation energy", "method": {"name": "r²SCAN", "program": "dft", "known_error": "On alloys and other crystals with few anions or none in our tests, it missed measured formation enthalpies by 0.05 eV per atom and volumes by 1.5% on average. Its competing phases and elements may have used any of our builds. Put on one zero, their energies agreed within 0.13 meV per atom in nine of ten, but about one magnetic run in fifty ended in another state."}, "notes": ["A learned potential took the relaxation's first steps, and DFT finished it. No distortion of lower symmetry was looked for, except any that an order of spins or orbitals brings, so the crystal may be unstable against one.", "The hull is built from a list of measured and predicted phases of these elements, in the same method. Most of those were relaxed by a learned potential and then loosely by DFT, which in a few left the potential's cell as it was.", "In our tests the cohesive energies of 22 transition metals missed by 0.4 eV per atom on average, and a compound carries its elements' errors in proportion.", "The states at the Fermi level are averaged over about 0.1 eV.", "A label such as Pd1 counts that element's sites, in the structure's order.", "Our list of phases has no other structure of this formula, so none was compared."], "values": {"formation_energy_eV_per_atom": -0.756, "energy_above_hull_meV_per_atom": 24, "cohesive_energy_eV_per_atom": 4.36, "band_gap_eV": 0.0, "states_at_fermi_level_per_eV_per_atom": 0.46, "unenhanced_sommerfeld_coefficient_mJ_per_K2_per_mol_of_atoms": 1.09, "density_g_per_cm3": 6.14, "volume_Å3_per_atom": 17.71, "magnetic_order": "none", "dimensions_of_bonding": 3, "is_polar": false, "nearest_neighbours_Å": {"Pd–Si": 2.37, "Pd–Zn": 2.49, "Ca–Pd": 3.21}, "neighbours": {"Ca": "8 Pd (4 at 3.21 and 4 at 3.26 Å), 2 Zn at 3.23 Å and 6 Si (2 at 3.23 and 4 at 3.25 Å) [1 more Si at 3.69 Å]", "Pd1 and Pd2": "4 Si at 2.45 Å, 4 Pd at 3.00 Å and 4 Ca at 3.26 Å", "Pd3": "3 Si (1 at 2.37 and 2 at 2.49 Å), 2 Zn at 2.49 Å and 4 Ca at 3.21 Å", "Zn": "4 Pd at 2.49 Å, 4 Si at 3.00 Å and 4 Ca at 3.23 Å", "Si1": "4 Pd at 2.49 Å, 4 Zn at 3.00 Å and 4 Ca at 3.23 Å [distorted cuboctahedron]", "Si2": "5 Pd (1 at 2.37 and 4 at 2.45 Å) and 4 Ca at 3.25 Å [1 more Ca at 3.69 Å]"}, "shortest_distances_of_other_pairs_Å": {"Si–Si": 3.88}, "lowest_mixture_of_other_formulas": [{"formula": "Ca5Pd6Si6", "space_group": "Im-3m", "share_of_atoms": 0.425, "formation_energy_eV_per_atom": -0.836, "structure_is_by_analogy": true}, {"formula": "CaPd2Si2", "space_group": "I4/mmm", "share_of_atoms": 0.375, "formation_energy_eV_per_atom": -0.815, "structure_is_from": "the Materials Project"}, {"formula": "PdZn", "space_group": "P4/mmm", "share_of_atoms": 0.2, "formation_energy_eV_per_atom": -0.596, "structure_is_from": "the Materials Project"}], "energy_above_that_mixture_meV_per_atom": 24}, "structure": {"cell": {"a": 4.248, "c": 9.816}, "sites": [["Ca", "2g", 0, 0.5, 0.2516], ["Pd", "1a", 0, 0, 0], ["Pd", "1b", 0.5, 0.5, 0], ["Pd", "2g", 0, 0.5, 0.6333], ["Zn", "1c", 0.5, 0.5, 0.5], ["Si", "1d", 0, 0, 0.5], ["Si", "2g", 0, 0.5, 0.8752]], "relaxed_in": "r²SCAN", "before_relaxation": {"source": "a calculated one from the Alexandria database", "space_group": "P-4m2", "cell": {"a": 4.314, "c": 9.745}, "sites": [["Ca", "2g", 0, 0.5, 0.2513], ["Pd", "1a", 0, 0, 0], ["Pd", "1b", 0.5, 0.5, 0], ["Pd", "2g", 0, 0.5, 0.6335], ["Zn", "1c", 0.5, 0.5, 0.5], ["Si", "1d", 0, 0, 0.5], ["Si", "2g", 0, 0.5, 0.878]]}}, "notes_on_the_results": {"notes": ["The formation energy is relative to fcc Ca, fcc Pd (ferromagnetic in r²SCAN, unlike the real metal; the moments lower that metal by about 10 meV per Pd atom), hcp Zn and diamond Si.", "No lower state came from starting with parallel spins."]}, "run_times": {"relaxation_and_ground_state": ["The learned potential PET-MAD, first guess at the structure, which DFT may not use (10 atoms): 11 s on 4 vCPUs (AMD EPYC).", "r²SCAN single point, 5 runs (10 atoms): from 6 s (196 k-points, light settings) to 25 s (486 k-points) on 4 vCPUs (AMD EPYC), summing to 69 s.", "r²SCAN relaxation, 2 runs (10 atoms, 5 steps): 15 s (486 k-points) and 17 s (256 k-points) on 16 vCPUs (AMD EPYC).", "r²SCAN single point with band energies (10 atoms, 256 k-points, bands at 126 k-points): 15 s on 16 vCPUs (AMD EPYC).", "Together these used 18 vCPU-minutes."]}}